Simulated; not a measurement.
{"material": "amorphous SiO₂/largely crystalline HfO₂ with an oxide layer of 75% Sc and 25% Be", "family": "dipole layers between amorphous silica and largely crystalline hafnia", "design": {"dopant": "Be", "codopant": "Sc", "share": 75}, "added_cations_1e14_per_cm2": {"Be": 1.81, "Sc": 5.44}, "method": "Learned potentials made this structure. NEP89 quenched the two films, and PET-MAD relaxed them, and then, with every mass set to 25 u, melted the middle of the stack at 5000 K, held it at 3200 K for 4.5 ps, cooled it to 1400 K in 9 ps and then to 100 K, and relaxed it. r²SCAN at 500 eV (PAW, Γ point, dipole correction) then relaxed it for up to 12 steps, towards 0.12 eV/Å. Atoms tagged 0 stayed where the potentials put them, and those tagged 2 moved as one body. The undoped stacks' and crystalline oxides' values were calculated beforehand in the DFT code, with the same PAW files. A threshold shift is the vacuum step of a blank, which is the same stack with a layer of HfO₂, less this stack's.", "check_against_measurements": "This method missed its check: for six elements, differences between mean shifts were 0.32 V off, where 0.25 was allowed and predicting no change gives 0.44. That supports a large change's direction, and not its size. The other quantities are unchecked. No measured shift was compared for Be. Measured with Sc alone, in other stacks: −0.05 V for a whole film of its oxide, with fixed charge taken out (Adachi et al., ECS Transactions 11(4), 157, 2007).", "limits": "There is no silicon channel, gate metal or fixed charge, and the layer was put at the interface by hand. The potentials have no explicit long-range electrostatics. PET-MAD's energies favour large dipoles more than r²SCAN's do, so it probably exaggerates differences between layers. The slab's free faces can set its gap. The melt's height is fixed by an assumed volume for each oxide, which the added thickness mostly repeats.", "note": "This is one small glass. Its step scatters from glass to glass by 0.6 to 1.2 V, depending on the layer, so only the mean of many is a prediction. A state's shares are as the DFT code divides it among the atoms, and another division would give other shares.", "zero_of_the_shifts": "The blank only adds HfO₂ to HfO₂, which should shift nothing, yet its vacuum step lies 0.26 ± 0.05 V from that of the stack with no layer, for an unknown cause. So the zero of these shifts is unsure by about that much, and those from the blank were mostly more negative than the measured ones. This layer's mean shift is negative from the blank and positive from the stack with no layer, so the calculation doesn't show which way it moves a threshold.", "threshold_shift_of_all_cells_V": {"mean": -0.103, "standard_error": 0.061, "cells": 128, "mean_from_the_stack_with_no_layer": 0.162}, "r2SCAN": {"vacuum_step_hafnia_less_silica_eV": -0.752, "slab_gap_eV": 4.227, "highest_filled_state_shares": {"Si": 0.0, "O": 0.93, "Hf": 0.07, "Sc": 0.0, "Be": 0.0}, "lowest_empty_state_shares": {"Si": 0.01, "O": 0.27, "Hf": 0.17, "Sc": 0.53, "Be": 0.01}, "threshold_shift_V": -1.269, "largest_force_left_eV_per_angstrom": 0.112, "dopants": {"Be": {"effective_coordination_number": 2.99, "oxygen_bond_angstrom": 1.524, "share_of_its_oxygens_on_Si": 0.2, "share_of_its_oxygens_on_Hf": 0.4}, "Sc": {"effective_coordination_number": 4.56, "oxygen_bond_angstrom": 2.056, "share_of_its_oxygens_on_Si": 0.41, "share_of_its_oxygens_on_Hf": 0.45}}, "Si_O_Si_bridges": 44, "oxygens_on_one_Si": 8, "O_O_bonds": 0}, "structure_from_the_learned_potentials": {"cell_angstrom": [10.5, 10.5, 28.0], "elements": "Si O O Si O O Si O O O O O O O O O O O Si Si O Si O O O O Si Si O O Si O O Si Si O Si O Si Si O O O O Si Si O O O O O O O Si Si O O O Si Si Si O O Si O O O Si O O O Si O Hf Hf O Hf O O O Hf O O Hf O O O O O O Hf Hf Hf O O O O Hf O Hf Hf O O Hf Hf O O Hf O Hf Hf O Hf O Hf O Hf O O O O O Hf O O Hf O O O Hf O O O O O O O O O O O Hf O Hf Sc O Be Sc O O O O O O Sc Sc Be O Sc O O Sc O", "tags": "1101100101110010011011110110010001000101000001111001001000110110100010101112221221122122211212112222111212211222211211112211221211212112212211121111111111111111111", "positions_angstrom": [[4.682, 9.924, 12.305], [3.61, 6.831, 9.525], [6.627, 9.704, 5.19], [0.108, 4.468, 11.922], [8.079, 6.649, 11.792], [6.718, 4.893, 7.384], [4.509, 2.993, 8.097], [5.884, 2.93, 8.961], [7.6, 8.615, 7.482], [0.835, 3.37, 12.847], [6.5, 4.596, 12.456], [7.359, 9.92, 9.782], [5.556, 5.339, 5.047], [1.045, 4.351, 5.708], [4.105, 9.544, 9.536], [8.348, 3.036, 8.047], [1.243, 9.675, 5.321], [7.502, 4.809, 9.916], [0.701, 7.495, 11.876], [0.204, 8.68, 6.098], [4.571, 8.349, 11.645], [7.312, 10.33, 11.345], [0.59, 0.614, 12.205], [0.791, 7.726, 10.257], [4.457, 6.346, 7.167], [8.5, 0.886, 11.632], [4.581, 8.044, 10.006], [7.862, 9.688, 6.267], [9.864, 2.401, 6.01], [2.258, 2.461, 10.361], [4.021, 10.445, 8.207], [7.293, 3.114, 5.599], [2.915, 6.08, 5.074], [0.933, 3.021, 9.658], [3.371, 5.82, 8.229], [4.822, 3.277, 6.518], [7.117, 3.914, 8.628], [10.163, 10.027, 9.974], [1.555, 5.878, 5.963], [7.671, 5.115, 11.498], [3.652, 4.265, 8.647], [3.831, 10.454, 5.086], [1.917, 5.953, 7.545], [3.85, 1.557, 8.296], [6.113, 4.17, 6.045], [10.008, 0.754, 10.994], [6.099, 7.685, 9.525], [9.966, 8.359, 12.593], [5.811, 0.353, 11.621], [1.891, 1.73, 5.939], [5.171, 9.845, 7.225], [10.192, 2.074, 10.118], [8.015, 0.734, 6.756], [0.844, 2.901, 6.444], [8.407, 7.847, 12.835], [9.223, 9.119, 5.589], [2.683, 10.059, 7.371], [0.941, 3.118, 8.057], [10.328, 8.597, 9.257], [7.449, 8.471, 9.06], [2.395, 0.167, 5.885], [1.944, 8.121, 12.662], [5.361, 7.146, 15.134], [8.362, 2.306, 6.577], [3.292, 0.192, 12.338], [4.749, 7.971, 5.168], [0.517, 7.113, 5.706], [4.431, 6.442, 5.552], [8.898, 7.814, 9.404], [0.293, 8.938, 7.705], [0.545, 4.449, 10.349], [5.069, 9.499, 5.626], [4.18, 0.733, 15.648], [6.777, 2.052, 18.818], [9.357, 0.285, 16.92], [3.649, 9.052, 21.134], [4.767, 7.304, 21.422], [6.132, 0.301, 22.895], [10.021, 8.998, 17.202], [3.648, 5.557, 21.134], [4.764, 0.303, 21.42], [2.235, 1.678, 14.305], [8.133, 7.498, 14.367], [7.43, 9.046, 22.523], [3.649, 2.055, 21.132], [7.748, 9.987, 15.827], [8.9, 5.55, 21.134], [6.176, 2.047, 20.936], [8.574, 0.297, 22.945], [10.12, 3.714, 19.348], [0.494, 5.608, 18.65], [2.182, 9.051, 22.527], [3.769, 3.562, 17.74], [3.325, 3.804, 22.946], [10.397, 0.34, 15.074], [4.99, 3.878, 19.33], [8.574, 3.795, 22.944], [4.764, 3.805, 21.42], [8.579, 7.298, 22.951], [7.427, 2.046, 22.521], [6.949, 8.115, 15.854], [5.332, 1.984, 17.5], [4.831, 5.316, 17.191], [2.179, 2.053, 22.522], [3.914, 0.167, 17.687], [0.883, 3.803, 22.896], [8.901, 9.046, 21.133], [0.782, 8.709, 18.677], [7.865, 1.924, 16.97], [10.018, 7.298, 21.426], [10.014, 3.798, 21.421], [0.93, 9.042, 20.943], [7.43, 5.547, 22.523], [10.424, 0.45, 18.998], [6.406, 9.036, 18.86], [3.331, 7.305, 22.953], [0.863, 2.258, 18.76], [10.456, 2.271, 16.91], [6.432, 1.866, 14.151], [5.067, 0.152, 19.337], [6.178, 9.044, 20.939], [6.137, 7.298, 22.896], [5.038, 5.129, 15.157], [2.478, 9.6, 18.207], [6.133, 3.801, 22.894], [2.179, 5.553, 22.526], [2.0, 4.147, 18.377], [0.926, 2.047, 20.938], [5.521, 9.412, 17.047], [8.594, 3.883, 16.608], [6.177, 5.548, 20.938], [9.978, 7.236, 19.401], [0.927, 5.547, 20.94], [7.149, 7.324, 17.708], [7.643, 0.155, 18.739], [3.325, 0.304, 22.945], [8.899, 2.046, 21.13], [3.687, 5.684, 13.847], [0.888, 7.298, 22.901], [0.884, 0.303, 22.896], [7.41, 4.045, 18.385], [6.1, 5.655, 18.742], [5.184, 7.358, 19.356], [10.015, 0.297, 21.421], [1.206, 9.829, 13.819], [2.704, 9.087, 14.888], [3.908, 9.988, 14.803], [7.523, 3.344, 13.672], [2.729, 1.788, 17.997], [8.968, 4.216, 12.045], [3.84, 3.432, 15.675], [1.704, 7.038, 18.154], [6.981, 4.479, 15.382], [0.443, 5.984, 12.357], [3.698, 7.584, 13.719], [6.348, 0.976, 15.8], [3.446, 2.027, 15.147], [9.865, 5.267, 17.051], [0.384, 2.27, 14.846], [5.013, 9.47, 13.841], [7.485, 9.076, 12.339], [2.208, 1.887, 12.213], [9.197, 3.272, 14.76]]}, "structure_after_r2SCAN": {"cell_angstrom": [10.5, 10.5, 28.0], "elements": "Si O O Si O O Si O O O O O O O O O O O Si Si O Si O O O O Si Si O O Si O O Si Si O Si O Si Si O O O O Si Si O O O O O O O Si Si O O O Si Si Si O O Si O O O Si O O O Si O Hf Hf O Hf O O O Hf O O Hf O O O O O O Hf Hf Hf O O O O Hf O Hf Hf O O Hf Hf O O Hf O Hf Hf O Hf O Hf O Hf O O O O O Hf O O Hf O O O Hf O O O O O O O O O O O Hf O Hf Sc O Be Sc O O O O O O Sc Sc Be O Sc O O Sc O", "tags": "1101100101110010011011110110010001000101000001111001001000110110100010101112221221122122211212112222111212211222211211112211221211212112212211121111111111111111111", "positions_angstrom": [[4.711, 9.835, 12.279], [3.605, 6.815, 9.521], [6.627, 9.704, 5.19], [0.129, 4.402, 11.898], [8.108, 6.615, 11.731], [6.718, 4.893, 7.384], [4.509, 2.993, 8.097], [5.882, 2.932, 8.956], [7.6, 8.615, 7.482], [0.857, 3.283, 12.79], [6.523, 4.564, 12.45], [7.377, 9.875, 9.786], [5.556, 5.339, 5.047], [1.045, 4.351, 5.708], [4.115, 9.52, 9.517], [8.348, 3.036, 8.047], [1.243, 9.675, 5.321], [7.504, 4.793, 9.912], [0.74, 7.415, 11.829], [0.204, 8.68, 6.098], [4.618, 8.279, 11.601], [7.338, 10.287, 11.348], [0.619, 0.57, 12.174], [0.809, 7.652, 10.21], [4.457, 6.346, 7.167], [8.514, 0.86, 11.62], [4.598, 8.016, 9.971], [7.862, 9.688, 6.267], [9.864, 2.401, 6.01], [2.264, 2.379, 10.316], [4.021, 10.445, 8.207], [7.293, 3.114, 5.599], [2.915, 6.08, 5.074], [0.936, 2.962, 9.646], [3.371, 5.82, 8.229], [4.822, 3.277, 6.518], [7.117, 3.914, 8.628], [10.163, 9.958, 9.989], [1.555, 5.878, 5.963], [7.691, 5.081, 11.49], [3.652, 4.265, 8.647], [3.831, 10.454, 5.086], [1.917, 5.953, 7.545], [3.85, 1.557, 8.296], [6.113, 4.17, 6.045], [10.024, 0.705, 10.983], [6.105, 7.644, 9.476], [10.014, 8.293, 12.536], [5.828, 0.287, 11.606], [1.891, 1.73, 5.939], [5.171, 9.845, 7.225], [10.196, 2.006, 10.075], [8.015, 0.734, 6.756], [0.844, 2.901, 6.444], [8.458, 7.787, 12.788], [9.223, 9.119, 5.589], [2.683, 10.059, 7.371], [0.941, 3.118, 8.057], [10.335, 8.546, 9.247], [7.462, 8.435, 9.053], [2.395, 0.167, 5.885], [2.0, 8.029, 12.592], [5.406, 6.991, 15.036], [8.362, 2.306, 6.577], [3.308, 0.079, 12.319], [4.749, 7.971, 5.168], [0.517, 7.113, 5.706], [4.431, 6.442, 5.552], [8.906, 7.76, 9.374], [0.293, 8.938, 7.705], [0.558, 4.387, 10.327], [5.069, 9.499, 5.626], [4.214, 0.608, 15.538], [6.807, 1.895, 18.712], [9.388, 0.114, 16.819], [3.661, 8.857, 21.003], [4.779, 7.108, 21.292], [6.144, 0.106, 22.764], [10.035, 8.815, 17.051], [3.66, 5.362, 21.004], [4.776, 0.107, 21.289], [2.257, 1.552, 14.237], [8.184, 7.382, 14.301], [7.442, 8.851, 22.393], [3.661, 1.86, 21.002], [7.772, 9.85, 15.729], [8.912, 5.354, 21.004], [6.188, 1.852, 20.806], [8.586, 0.101, 22.815], [10.144, 3.52, 19.21], [0.547, 5.423, 18.523], [2.194, 8.856, 22.397], [3.806, 3.392, 17.609], [3.337, 3.609, 22.816], [10.441, 0.186, 14.979], [5.019, 3.696, 19.204], [8.586, 3.6, 22.814], [4.776, 3.61, 21.29], [8.591, 7.103, 22.821], [7.439, 1.851, 22.39], [6.975, 7.975, 15.777], [5.361, 1.808, 17.408], [4.86, 5.149, 17.077], [2.191, 1.858, 22.392], [3.92, -0.017, 17.56], [0.895, 3.608, 22.766], [8.913, 8.851, 21.003], [0.79, 8.512, 18.528], [7.9, 1.753, 16.884], [10.03, 7.103, 21.295], [10.026, 3.603, 21.29], [0.942, 8.846, 20.812], [7.441, 5.352, 22.393], [10.43, 0.274, 18.852], [6.402, 8.869, 18.748], [3.343, 7.11, 22.823], [0.902, 2.074, 18.637], [10.48, 2.115, 16.801], [6.446, 1.773, 14.067], [5.052, -0.051, 19.212], [6.19, 8.849, 20.808], [6.149, 7.103, 22.766], [5.086, 4.984, 15.045], [2.489, 9.442, 18.136], [6.145, 3.606, 22.764], [2.191, 5.358, 22.396], [2.053, 3.962, 18.303], [0.938, 1.851, 20.808], [5.539, 9.244, 16.907], [8.638, 3.71, 16.529], [6.189, 5.353, 20.808], [10.014, 7.038, 19.27], [0.939, 5.352, 20.81], [7.176, 7.159, 17.609], [7.641, -0.028, 18.629], [3.337, 0.109, 22.814], [8.91, 1.85, 21.0], [3.738, 5.552, 13.728], [0.9, 7.102, 22.771], [0.895, 0.108, 22.765], [7.441, 3.881, 18.283], [6.12, 5.479, 18.63], [5.198, 7.172, 19.228], [10.027, 0.102, 21.29], [1.28, 9.731, 13.75], [2.753, 8.97, 14.842], [3.958, 9.853, 14.734], [7.561, 3.233, 13.597], [2.739, 1.623, 17.789], [8.988, 4.17, 12.014], [3.897, 3.287, 15.546], [1.714, 6.866, 17.956], [7.027, 4.347, 15.312], [0.468, 5.915, 12.332], [3.735, 7.449, 13.673], [6.375, 0.839, 15.702], [3.482, 1.889, 15.058], [9.927, 5.08, 16.92], [0.4, 2.124, 14.756], [5.073, 9.354, 13.795], [7.54, 9.033, 12.33], [2.263, 1.815, 12.168], [9.213, 3.104, 14.667]]}, "run_times": ["melt and quench of 2 cells with the learned potential PET-MAD, 64 runs (163 atoms): 2,626 to 5,977 s each on 4 vCPUs (AMD EPYC, Intel Xeon).", "r²SCAN relaxation, 128 runs (163 atoms): 97 to 1,027 s each on 16 vCPUs (AMD EPYC, Intel Xeon).", "HSE06 single point, 4 runs (163 atoms): 608 to 987 s each on 16 vCPUs (AMD EPYC, Intel Xeon)."]}